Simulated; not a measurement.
{"formula": "Mg4SnSi", "space_group": "R-3m", "property": "phonon spectrum", "method": {"name": "harmonic phonons by finite displacements in r²SCAN", "program": "The DFT code for the forces and phonopy 4.13 for the interpolation, with our own scripts for the force constants and sums", "known_error": "In our tests of r²SCAN on insulators without moments, the highest optical frequency at Γ, without any longitudinal shift, was typically 1.3% from the measured one (91 crystals) and the entropy at 298 K 1.2% (62), with nine in ten within about 6 and 4%, but one soft polar mode was 30% too low."}, "notes": ["The force constants are from frozen waves at 4 distinct wavevectors, on a superlattice that is at least 9 Å across.", "On a superlattice under 10 Å across the displacements may be off by 5% or more, since it has few of the long waves on which they rest.", "The sums over the modes are given whether or not the crystal survives to each temperature, and leave out anharmonicity and thermal expansion.", "An instability between the calculated wavevectors could be missed, as could a weak one to a uniform strain.", "The Debye temperature is that of a Debye spectrum with the same mean frequency, and can lie far from the usual one, which rests on the sound waves.", "The dispersion's lines are in the reciprocal axes of the conventional cell, and run from Γ up to the wave that doubles the primitive cell. A point with * is interpolated, which is least sure for the lowest branches, and can make a real mode imaginary. On a superlattice under 10 Å across, a low mode with * can be off by half or more, as one was in our test of HfVGe. Without the LO–TO splitting, its longitudinal modes may be too low at ζ = 0, and any interpolated point is less sure.", "Wavevectors q are in the reciprocal axes of the conventional cell.", "The values leave out spin–orbit coupling.", "The remaining notes are on the crystal's structure and ground state.", "With spin–orbit coupling a gap in r²SCAN is usually too narrow, so it needn't be nearer the real one than the gap without."], "caution": "Some of these results are doubtful; see the notes after them.", "structure": {"cell": {"a": 4.636, "c": 22.674}, "sites": [["Mg", "6c", 0, 0, 0.1283], ["Mg", "6c", 0, 0, 0.3788], ["Sn", "3a", 0, 0, 0], ["Si", "3b", 0, 0, 0.5]], "relaxed_in": "r²SCAN", "starting_structure": "a calculated one from the Materials Project"}, "values": {"has_imaginary_modes": false, "highest_frequency_cm-1": 332, "optical_frequencies_at_gamma_cm-1": [87, 87, 167, 208, 212, 212, 226, 226, 243, 243, 243, 246, 246, 272, 282], "frequencies_at_zone_boundary_cm-1": {"q = (0, 0, 3/2)": [55, 55, 83, 83, 104, 163, 211, 212, 212, 214, 226, 226, 236, 236, 246, 246, 274, 332], "q = (0, 1/2, 1)": [64, 76, 101, 151, 152, 154, 160, 176, 207, 214, 217, 235, 240, 257, 258, 275, 285, 318], "q = (1/2, 0, 1/2)": [70, 99, 118, 150, 150, 159, 162, 181, 189, 207, 211, 240, 244, 247, 254, 279, 282, 303]}, "dispersion_cm-1": {"(ζ, 0, 0)": {"ζ = 0": [0, 0, 0, 87, 87, 167, 208, 212, 212, 226, 226, 243, 243, 243, 246, 246, 272, 282], "ζ = 3/8*": [64, 88, 113, 140, 149, 160, 163, 179, 206, 211, 213, 226, 245, 247, 255, 279, 281, 300], "ζ = 3/4*": [66, 71, 95, 117, 152, 159, 186, 189, 207, 207, 215, 233, 245, 247, 257, 264, 276, 310], "ζ = 9/8*": [50, 58, 83, 93, 118, 166, 193, 201, 213, 219, 225, 225, 237, 249, 251, 256, 268, 319], "ζ = 3/2": [64, 76, 101, 151, 152, 154, 160, 176, 207, 214, 217, 235, 240, 257, 258, 275, 285, 318]}, "(ζ, ζ, 0)": {"ζ = 0": [0, 0, 0, 87, 87, 167, 208, 212, 212, 226, 226, 243, 243, 243, 246, 246, 272, 282], "ζ = 1/6*": [62, 79, 100, 124, 151, 163, 164, 185, 211, 212, 218, 219, 240, 251, 265, 272, 280, 287], "ζ = 1/4*": [82, 96, 108, 141, 153, 156, 161, 192, 197, 199, 221, 228, 243, 248, 270, 276, 288, 291], "ζ = 1/3*": [92, 96, 101, 146, 158, 161, 161, 176, 192, 201, 226, 243, 244, 247, 268, 280, 288, 293], "ζ = 1/2": [64, 76, 101, 151, 152, 154, 160, 176, 207, 214, 217, 235, 240, 257, 258, 275, 285, 318]}, "(0, 0, ζ)": {"ζ = 0": [0, 0, 0, 87, 87, 167, 208, 212, 212, 226, 226, 243, 243, 243, 246, 246, 272, 282], "ζ = 3/8*": [19, 19, 36, 87, 87, 167, 208, 212, 212, 226, 226, 240, 242, 242, 246, 246, 265, 297], "ζ = 3/4*": [36, 36, 68, 86, 86, 168, 208, 212, 212, 226, 226, 230, 240, 240, 246, 246, 267, 315], "ζ = 9/8*": [49, 49, 84, 84, 94, 165, 209, 212, 212, 219, 226, 226, 237, 237, 246, 246, 272, 328], "ζ = 3/2": [55, 55, 83, 83, 104, 163, 211, 212, 212, 214, 226, 226, 236, 236, 246, 246, 274, 332]}}, "density_of_states": {"bin_width_cm-1": 20, "percent_of_modes": [0, 0, 2, 5, 8, 4, 2, 9, 10, 8, 11, 8, 15, 9, 6, 3, 0]}, "mean_frequency_cm-1": 195, "mean_frequency_by_element_cm-1": {"Mg": 207, "Sn": 113, "Si": 228}, "debye_temperature_of_the_mean_frequency_K": 374, "widest_gap_cm-1": 0, "zero_point_energy_meV_per_atom": 36.3, "vibrational_free_energy_meV_per_atom": {"50 K": 36, "100 K": 33, "200 K": 18, "298 K": -8, "600 K": -129, "1000 K": -349}, "vibrational_entropy_J_per_K_mol_atoms": {"50 K": 2.2, "100 K": 8.4, "200 K": 20.7, "298 K": 29.5, "600 K": 46.2, "1000 K": 58.8}, "isochoric_heat_capacity_J_per_K_mol_atoms": {"50 K": 4.9, "100 K": 13.6, "200 K": 20.9, "298 K": 23.0, "600 K": 24.4, "1000 K": 24.8}, "isochoric_specific_heat_at_298_K_J_per_g_K": 0.566, "mean_on_site_force_constant_N_per_m": {"Mg": 66, "Sn": 112, "Si": 92}, "rms_displacement_along_one_axis_at_298_K_Å": {"Mg": 0.107, "Sn": 0.093, "Si": 0.092}, "rms_displacement_along_one_axis_at_0_K_Å": {"Mg": 0.061, "Sn": 0.039, "Si": 0.055}, "rms_displacement_by_axis_at_298_K_Å": {"Mg": {"c": 0.104, "perpendicular to c": 0.108}, "Sn": {"c": 0.088, "perpendicular to c": 0.095}, "Si": {"c": 0.089, "perpendicular to c": 0.093}}}, "measured": ["Measured on Mg2Si0.5Sn0.5 (alloy, Fm-3m): Debye temperature 262 K (polycrystal, calorimetric, Sb-doped; from T3 term counting one oscillator per formula unit, low-temperature heat capacity)."], "ground_state": {"method": "r²SCAN", "program": "dft", "energy_above_hull_meV_per_atom": 20, "magnetic_order": "none"}, "notes_on_the_results": {"notes": ["With so small a gap the electrons are smeared by 0.15 eV, as a metal's are, which can put some of them across it.", "The band gap in r²SCAN is too small for Born charges, so the LO–TO splitting is left out near Γ, and the top of each band of modes may be too low. So may the highest frequency, and any gap between the bands may be too wide or not be real.", "The zone's boundary is listed only where a wave doubles the cell. The softest mode there has 77% of its kinetic energy on Sn and 23% on Mg, and moves the atoms mostly perpendicular to c. Sn moves furthest.", "The spectrum has no gap wider than 6 cm⁻¹.", "The remaining notes are on the crystal's structure and ground state.", "In r²SCAN, a gap as narrow as this crystal's is often half the real one, or less."]}, "run_times": {"this_property": ["r²SCAN single point (6 atoms, 784 k-points): 28 s on 4 vCPUs (Intel Xeon).", "r²SCAN single point, 25 runs: from 11 s (6 atoms, 784 k-points) to 32 s (12 atoms, 392 k-points) on 16 vCPUs (AMD EPYC), summing to 8.4 min.", "phonopy, phonon spectrum and thermal properties from given force constants (6 atoms): 1 s on 4 vCPUs (AMD EPYC).", "phonopy, phonon density of states from given force constants (6 atoms): 2 s on 4 vCPUs (AMD EPYC).", "phonopy, phonon dispersion from given force constants (6 atoms): 1 s on 4 vCPUs (AMD EPYC).", "Together these used 2.3 vCPU-hours."]}}